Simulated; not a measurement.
{"formula": "CoMnCr4S8", "space_group": "F-43m", "property": "magnetic ordering temperature, exchange couplings and magnons", "method": {"name": "r²SCAN linear response, with a classical Monte Carlo", "program": "The DFT code and UppASD 6.0.2"}, "notes": ["The spins are turned slightly, with all the electrons free to relax, and the energy is mapped on E = −Σ J e·e over pairs of unit vectors, so a positive J favours parallel spins.", "In a ferrimagnet the Curie–Weiss temperature describes only the susceptibility far above the transition, and says little about the transition itself.", "The magnons are from linear spin-wave theory without anisotropy.", "The Curie–Weiss temperature is much rougher than an ordering temperature, and can have the wrong sign where couplings compete.", "A coupling's neighbours are the number of such pairs that an atom of its first site has, on average.", "The remaining notes are on the crystal's structure and ground state.", "r²SCAN's large moments can open a gap in a chalcogenide or pnictide of Fe, Co or Ni that is really a metal, as FeSe is, though a real gap may also be over twice as wide.", "r²SCAN can choose the wrong magnetic order, or give one to a crystal that really has none."], "structure": {"cell": {"a": 10.012}, "sites": [["Co", "4a", 0, 0, 0], ["Mn", "4c", 0.25, 0.25, 0.25], ["Cr", "16e", 0.6258, 0.6258, 0.6258], ["S", "16e", 0.3859, 0.3859, 0.3859], ["S", "16e", 0.8671, 0.8671, 0.8671]], "relaxed_in": "r²SCAN", "starting_structure": "a calculated one from the Materials Project"}, "values": {"curie_temperature_K": 185, "mean_field_temperature_K": 269, "curie_weiss_temperature_K": -55, "model_keeps_the_order": true, "magnon_bandwidth_meV": 80, "spin_wave_stiffness_meV_Å2": 97, "exchange_stiffness_pJ_per_m": 2.2, "mean_spins_with_what_they_induce_μB": {"Co": 2.72, "Mn": 4.71, "Cr": 3.0}, "chief_couplings": [{"pair": "Cr–Cr", "distance_Å": 3.52, "neighbours": 3, "spins": "parallel", "J_meV": 2.8}, {"pair": "Cr–Cr", "distance_Å": 3.56, "neighbours": 3, "spins": "parallel", "J_meV": 10.3}, {"pair": "Cr–Cr", "distance_Å": 7.08, "neighbours": 6, "spins": "parallel", "J_meV": -1.5}, {"pair": "Cr–Cr", "distance_Å": 7.08, "neighbours": 6, "spins": "parallel", "J_meV": -0.8}, {"pair": "Co–Cr", "distance_Å": 4.15, "neighbours": 12, "spins": "opposed", "J_meV": -8.7}, {"pair": "Mn–Cr", "distance_Å": 4.15, "neighbours": 12, "spins": "parallel", "J_meV": 1.0}, {"pair": "Co–Mn", "distance_Å": 4.34, "neighbours": 4, "spins": "opposed", "J_meV": -1.4}]}, "ground_state": {"method": "r²SCAN", "program": "dft", "energy_above_hull_meV_per_atom": 1, "magnetic_order": "ferrimagnetic"}, "notes_on_the_results": {"notes": ["In this calculation it is an insulator.", "All of one atom's couplings add up to: Co +113, Mn +20.0, Cr +58.0 meV. In such a sum each counts as positive where it favours this order. The model fades them out between 7 and 14 Å, and each sum is of the faded ones, though the chief couplings are given whole. In the model, parallel spins lie 41 meV per spin above this order, with the structure held.", "In the model this order is stable against every small turn, so no spiral, canting or other order lies lower.", "The response is on a k-mesh of 125 points, with a smearing of 0.05 eV.", "With the same couplings, quantum spins that all had one S would have mean-field and Curie–Weiss temperatures (S + 1)/S times as large as these classical ones. But the model's moments differ in size, and if the real spins do too, no such factor holds.", "For Cr, Mn, Fe and Ni, r²SCAN's couplings are usually too strong (judging by Alaei et al., arXiv:2504.15764). Classical spins order too low, which partly hides that in the temperature."]}, "run_times": {"this_property": ["r²SCAN single point (14 atoms, 4×4×4 k-mesh, spin-polarised, light settings): 20 s on 4 vCPUs (AMD EPYC).", "r²SCAN single point with exchange couplings (14 atoms, 5×5×5 k-mesh, spin-polarised): 9.0 min on 16 vCPUs (Intel Xeon).", "UppASD, classical Heisenberg Monte Carlo temperature scan with the model's ground state and spin waves (6 spins and 834 couplings per cell, supercells of some thousands of spins): 3.0 min on 2 vCPUs (AMD EPYC).", "Together these used 2.5 vCPU-hours."]}}